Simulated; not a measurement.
{"formula": "Th2Tl", "space_group": "I4/mcm", "property": "orbital make-up of the electronic states", "method": {"name": "r²SCAN, with Löwdin's projections of the states", "program": "our DFT code", "known_error": "In our tests on 61 crystals, our DFT code and VASP agreed within 0.05 eV on a centre and 1 point on a share nine times in ten, but another choice of orbitals often changes a share by 10 to 60% of itself, and typically moves a centre by 0.1 eV, or by 0.3 for an early metal's d and 0.7 for a metal's p."}, "notes": ["Our DFT code projects the states on free atoms' orbitals, made orthogonal by Löwdin's method, and our own script averages over energy, so counts and shares are approximate.", "A shell's centre is the mean energy of the middle 80% of its filled states, over all its element's atoms, and its marks are the means around their 10% and 90% points. Its count includes its share of the bonds, so a formally empty shell has one too.", "Energies are from the Fermi level, and states are counted down to −12 eV, or −17 for Th 6d, Tl 6s and Tl 6p. A shell may have gaps between its marks, so its centre is a mean and needn't be a level. Weight in a distant band can pull a mark far out, and the centre too.", "Densities of states are of both spins, and are converged to about 5%, except beside narrow peaks and in dips. Those at the Fermi level are averaged over about 0.1 eV, so beside a steep edge they take in its tail.", "The rest of the states lies in shells that aren't named, such as most elements' outer s, or in no orbital, as between the atoms. Most metals' empty p shells aren't projected on, so their neighbours' counts and shares take in part of that weight.", "The d shell of Th is wide enough to take in part of the neighbours' states, so its weight in the filled states and at the Fermi level can be too high.", "The f shell of Th is empty in the free atom, so its count is mixed in from other states, and its weight in the filled states and at the Fermi level depends much on the projection.", "These states are calculated without spin–orbit coupling, which would split Th 5f, Th 6d and Tl 6p."], "values": {"filled_shells": {"Th 6d": {"electrons_per_atom": 2.9, "centre_eV": -1.19, "lower_mark_eV": -4.1, "upper_mark_eV": -0.3}, "Th 5f": {"electrons_per_atom": 0.3, "centre_eV": -0.81, "lower_mark_eV": -3.1, "upper_mark_eV": -0.2}, "Tl 6s": {"electrons_per_atom": 1.2, "centre_eV": -6.79, "lower_mark_eV": -8.1, "upper_mark_eV": -3.7}, "Tl 6p": {"electrons_per_atom": 2.0, "centre_eV": -1.71, "lower_mark_eV": -5.0, "upper_mark_eV": -0.3}}, "states_at_the_fermi_level_per_eV_per_atom": 0.84, "mean_states_per_eV_per_atom_in_ranges_from_the_fermi_level": {"−1.5 to 0 eV": 1.33, "−0.3 to 0 eV": 1.16, "0 to 0.3 eV": 0.99, "0 to 1.5 eV": 1.2}, "shares_at_the_fermi_level_percent": {"Th 6d": 58, "Tl 6p": 18, "Th 5f": 14, "Tl 6s": 1, "the rest": 9}, "states_at_the_fermi_level_per_eV_per_atom_of_its_element": {"Th 6d": 0.72, "Th 5f": 0.18, "Tl 6s": 0.036, "Tl 6p": 0.44}}, "structure": {"cell": {"a": 7.789, "c": 6.18}, "sites": [["Th", "8h", 0.1516, 0.6516, 0], ["Tl", "4a", 0, 0, 0.25]], "relaxed_in": "r²SCAN", "starting_structure": "a calculated one from the Materials Project"}, "ground_state": {"method": "r²SCAN", "program": "our DFT code", "energy_above_hull_meV_per_atom": 3, "magnetic_order": "none"}, "notes_on_the_results": {"notes": ["Within 1.5 eV of the Fermi level the density of states, per eV and atom and averaged over about 0.1 eV, is highest (2.75) at the upper end of that range. Within 1.5 eV of the Fermi level it is lowest (0.62) at +0.55 eV."]}, "run_times": {"this_property": ["Our DFT code, r²SCAN single point with density of states (6 atoms, 8×8×8 k-mesh, 14×14×14 k-mesh for the density of states): 18 s on 16 vCPUs (AMD EPYC)."]}}